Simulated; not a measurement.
{"formula": "Au2SbSe", "space_group": "Cm", "property": "plasma frequency and Fermi velocity", "method": {"name": "r²SCAN", "program": "The DFT code and BoltzTraP2 26.3.1", "known_error": "In our tests on 28 metals, its plasma frequencies missed the measured ones by 13% in the median and were mostly too high, most of all in the magnets Fe and FeSn, at 1.7 and 2.6 times the measured."}, "notes": ["BoltzTraP2 interpolated the bands from 1530 irreducible k-points. The sums over the Fermi surface are at 300 K, without spin–orbit coupling. The plasma frequency is Drude's, unscreened. All electrons are taken to have one mean free path λ, which isn't calculated. Correlations that make electrons heavier are left out."], "structure": {"cell": {"a": 7.913, "b": 4.163, "c": 6.551, "beta": 116.07}, "sites": [["Au", "2a", 0, 0, 0], ["Au", "2a", 0.2857, 0, 0.7647], ["Sb", "2a", 0.5752, 0, 0.5538], ["Se", "2a", 0.6786, 0, 0.221]], "relaxed_in": "r²SCAN", "starting_structure": "a calculated one from the Alexandria database"}, "values": {"plasma_frequency_eV": 3.81, "rms_fermi_velocity_1e5_m_per_s": 6.92, "resistivity_times_mean_free_path_1e-16_ohm_m2": 25.6, "lowest_plasma_frequency_eV": 1.57, "highest_plasma_frequency_eV": 5.41, "resistivity_times_mean_free_path_along_best_axis_1e-16_ohm_m2": 13.6, "resistivity_times_mean_free_path_along_worst_axis_1e-16_ohm_m2": 125}, "ground_state": {"method": "r²SCAN", "program": "dft", "energy_above_hull_meV_per_atom": 94, "magnetic_order": "none"}, "notes_on_the_results": {"notes": ["The plasma frequency is 5.41 eV along b, 3.43 at 11° from [101] and 1.57 along [10−1], with a root mean square of 3.81. On their own k-mesh, these sums have 0.28 states per eV and atom at the Fermi level.", "The resistivity times λ is 13.6 × 10⁻¹⁶ Ω m² along b, 28.0 at 6° from [101] and 125 at 6° from [10−1], with a harmonic mean of 25.6."]}, "run_times": {"this_property": ["r²SCAN single point with band energies, 3 runs (4 atoms, 500 k-points): from 40 s (bands at 320 k-points) to 57 s (bands at 234 k-points) on 4 vCPUs (Intel Xeon), summing to 2.3 min.", "r²SCAN single point with band energies, 2 runs (4 atoms, 500 k-points): 14 s (bands at 608 k-points) and 18 s (bands at 1,530 k-points) on 16 vCPUs (AMD EPYC).", "BoltzTraP2, band interpolation and Boltzmann transport, 3 runs (4 atoms): from 5 s (3 bands, 234 irreducible k-points) to 15 s (4 bands, 1,530 irreducible k-points) on 4 vCPUs (AMD EPYC), summing to 27 s.", "Together these used 20 vCPU-minutes."]}}